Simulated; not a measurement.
{"material": "C49-TiSi₂ on diamond(110)", "family": "contacts to diamond", "design": {"semiconductor": "diamond", "face": "(110)", "contact": "C49-TiSi2", "termination": null}, "name": "C49-TiSi₂ on diamond(110)", "semiconductor": "diamond", "semiconductor_face": "(110)", "contact": "C49-TiSi2", "contact_structure": "C49", "contact_space_group": "Cmcm", "spin": "none, so any magnetic order is left out", "terminating_element": null, "segregated_element": null, "method": "Periodic cells of alternating semiconductor and contact, each with two interfaces and its own orientation of the contact, which takes the strain. The learned potential PET-MAD chose each cell's endings and arrangement. Our DFT code then relaxed all but the semiconductor's middle in r²SCAN (PAW, 480 eV). A barrier joins r²SCAN's Fermi level to the bulk's HSE06 band edges through the electrostatic potential in that middle, with spin–orbit coupling in the valence edge. It and the interface energy are means of the cell's two interfaces. The interface energy is against the bulk semiconductor and the strained contact, whose strain energy is the learned potential's, at the chemical potentials given, which are in the middle of any range that is left free, and against the pure element for any added atoms. That with no reservoir has each cell at the potentials that favour it least, of those that the two crystals allow. A relaxation has settled once its forces are under 0.12 eV/Å and the next step promises under 0.03 eV, or once they are under 0.35 eV/Å and two steps have gained under 0.03 eV.", "check_against_measurements": {"summary": "This method failed its comparison with measurements on such contacts. Against published hole barriers of 38 contacts on bare or terminated diamond, it was 0.62 eV off (root mean square), and 0.31 eV too high on average. The difference between two contacts or terminations was 0.66 eV off, which ties with the 0.67 eV of predicting none. Compounds and interface energies are unchecked. That comparison came before terminated faces were made to keep their order, and a rerun of most of those cases was no better. The calculated gap is 5.30 eV, against a measured 5.47 (as quoted by Baumann and Nemanich, Journal of Applied Physics 83, 2072, 1998). So these values are this method's, and aren't known to be a real contact's.", "properties": {}}, "notes": ["every interface is clean and at 0 K; the search lets the outer 3 to 4 Å of each crystal mix, which for a reactive metal can take up most or all of the contact, as that may be only 11 Å thick", "the search is short and can miss the lowest arrangement, and the barriers have no image lowering or band bending", "the k-mesh is shifted to leave out the zone's centre, so states at a band's very edge aren't sampled; a negative barrier means that the Fermi level lies in the band, and its size is rough", "VASP supplied the band edges' small steps from the k-mesh to the true extrema, and the spin–orbit shift"], "electron_barrier_eV": 4.23, "hole_barrier_eV": 1.07, "hse06_band_gap_eV": 5.3, "interface_energy_J_per_m2": 3.35, "interface_energy_with_no_reservoir_J_per_m2": 4.07, "values_are": "means over the cells", "cells_without_a_result": 0, "barrier_standard_error_eV": 0.08, "barrier_standard_error_is": "from the 0.14 eV by which such a contact's cells usually scatter", "chemical_potentials_against_the_elements_eV": {"C": 0.0, "Ti": -0.83, "Si": -0.41}, "cells": [{"contact_face": "(010)", "contact_strains_percent": [0.5, -5.4], "area_angstrom2": 35.9, "formula": "C128Si30Ti20", "electron_barrier_eV": 4.28, "hole_barrier_eV": 1.02, "interface_energy_J_per_m2": 3.33, "k_mesh": [6, 4, 1], "largest_force_eV_per_angstrom": 0.255, "relaxation_settled": true, "thickest_mixed_layer_angstrom": 0.0, "contact_atoms": 50, "contact_atoms_over_3.6_angstrom_from_the_semiconductors": 42, "structure_from_the_learned_potential": {"lattice_angstrom": [[-5.035, 0.0, 0.0], [-2.518, -7.121, 0.0], [-1.263, 0.587, 40.077]], "species": ["Si", "Si", "Si", "Si", "Si", "Si", "Ti", "Ti", "Ti", "Ti", "C", "C", "C", "C", "C", "C", "C", "C", "C", "C", "C", "C", "C", "C", "C", "C", "C", "C", "C", "C", "C", "C", "C", "C", "C", "C", "C", "C", "C", "C", "C", "C", "C", "C", "C", "C", "C", "C", "C", "C", "C", "C", "C", "C", "C", "C", "C", "C", "C", "C", "C", "C", "C", "C", "C", "C", "C", "C", "C", "C", "C", "C", "C", "C", "C", "C", "C", "C", "C", "C", "C", "C", "C", "C", "C", "C", "C", "C", "C", "C", "C", "C", "C", "C", "C", "C", "C", "C", "C", "C", "C", "C", "C", "C", "C", "C", "C", "C", "C", "C", "C", "C", "C", "C", "C", "C", "C", "C", "C", "C", "C", "C", "C", "C", "C", "C", "C", "C", "C", "C", "C", "C", "C", "C", "C", "C", "C", "C", "Ti", "Ti", "Ti", "Ti", "Si", "Si", "Si", "Si", "Si", "Si", "Ti", "Ti", "Ti", "Si", "Si", "Si", "Si", "Si", "Si", "Ti", "Ti", "Ti", "Si", "Si", "Si", "Si", "Si", "Si", "Ti", "Ti", "Ti", "Si", "Si", "Si", "Si", "Si", "Si", "Ti", "Ti", "Ti"], "cartesian_positions_angstrom": [[-6.275, -5.957, -13.235], [-3.791, -5.955, -13.232], [-3.782, -3.598, -13.114], [-6.287, -3.597, -13.116], [-1.236, -1.173, -12.965], [-3.799, -1.172, -12.964], [-2.512, -5.012, -11.263], [-2.517, -2.314, -11.08], [-5.034, -2.652, -11.007], [-5.032, -6.404, -11.014], [-5.039, -4.424, -9.464], [-6.289, -5.286, -9.447], [-3.783, -5.28, -9.452], [-2.519, -0.91, -9.441], [-3.781, -1.779, -9.395], [-1.256, -1.78, -9.393], [-5.036, -0.98, -9.394], [-2.518, -4.415, -9.376], [-2.514, -7.105, -8.24], [-6.292, -6.234, -8.21], [-3.77, -6.231, -8.215], [-5.029, -7.11, -8.206], [-5.032, -3.549, -8.169], [-3.77, -2.684, -8.148], [-2.514, -3.55, -8.157], [-1.257, -2.683, -8.146], [-6.302, -5.349, -6.93], [-5.032, -0.886, -6.928], [-3.771, -5.35, -6.932], [-5.037, -4.469, -6.927], [-2.517, -0.892, -6.924], [-2.518, -4.453, -6.908], [-1.253, -1.776, -6.915], [-3.778, -1.78, -6.914], [-7.559, -7.12, -5.667], [-6.299, -6.236, -5.665], [-3.78, -6.233, -5.666], [-2.52, 0.001, -5.666], [-5.039, -3.562, -5.667], [-1.262, -2.669, -5.653], [-2.518, -3.564, -5.649], [-3.779, -2.675, -5.658], [-5.034, -0.892, -4.404], [-6.292, -5.344, -4.404], [-3.779, -5.344, -4.406], [-5.035, -4.45, -4.406], [-1.26, -1.778, -4.399], [-2.518, -4.458, -4.398], [-3.776, -1.784, -4.406], [-2.52, -0.889, -4.404], [-5.036, -3.561, -3.147], [-6.294, -6.231, -3.147], [-2.518, -3.561, -3.147], [-3.777, -6.231, -3.147], [-2.518, 0.0, -3.147], [-3.777, -2.67, -3.147], [0.0, 0.0, -3.147], [-1.259, -2.67, -3.147], [-3.777, -1.78, -1.888], [-5.036, -4.451, -1.888], [-1.259, -1.78, -1.888], [-2.518, -4.451, -1.888], [-3.777, -5.341, -1.888], [-2.518, -0.89, -1.888], [-6.294, -5.341, -1.888], [-5.036, -0.89, -1.888], [-2.518, 0.0, -0.629], [-3.777, -2.67, -0.629], [0.0, 0.0, -0.629], [-1.259, -2.67, -0.629], [-2.518, -3.561, -0.629], [-3.777, -6.231, -0.629], [-5.036, -3.561, -0.629], [-6.294, -6.231, -0.629], [-3.777, -5.341, 0.629], [-2.518, -0.89, 0.629], [-6.294, -5.341, 0.629], [-5.036, -0.89, 0.629], [-1.259, -1.78, 0.629], [-2.518, -4.451, 0.629], [-3.777, -1.78, 0.629], [-5.036, -4.451, 0.629], [-2.518, -3.561, 1.888], [-3.777, -6.231, 1.888], [-5.036, -3.561, 1.888], [-6.294, -6.231, 1.888], [0.0, 0.0, 1.888], [-1.259, -2.67, 1.888], [-2.518, 0.0, 1.888], [-3.777, -2.67, 1.888], [-1.259, -1.78, 3.147], [-2.518, -4.451, 3.147], [-3.777, -1.78, 3.147], [-5.036, -4.451, 3.147], [-6.294, -5.341, 3.147], [-5.036, -0.89, 3.147], [-3.777, -5.341, 3.147], [-2.518, -0.89, 3.147], [-3.767, -6.234, 4.401], [-2.516, -3.562, 4.402], [-5.031, -3.558, 4.4], [-6.294, -6.231, 4.404], [-2.512, -7.13, 4.413], [-1.258, -2.671, 4.404], [-3.772, -2.668, 4.405], [-5.032, -7.115, 4.4], [-3.77, -5.343, 5.656], [-5.032, -4.454, 5.652], [-2.514, -4.45, 5.657], [-6.294, -5.342, 5.664], [-2.517, -0.888, 5.659], [-1.263, -1.778, 5.668], [-3.77, -1.781, 5.668], [-5.034, -0.901, 5.674], [-3.774, -6.236, 6.912], [-5.029, -3.566, 6.918], [-2.507, -3.555, 6.913], [-3.771, -2.669, 6.929], [-1.247, -2.668, 6.928], [-2.518, -0.001, 6.925], [-6.299, -6.238, 6.93], [-5.038, -0.01, 6.936], [-5.031, -4.475, 8.149], [-2.517, -4.457, 8.151], [-3.77, -5.329, 8.159], [-6.299, -5.33, 8.181], [-3.769, -1.765, 8.211], [-5.033, -0.89, 8.221], [-2.507, -0.89, 8.204], [-1.25, -1.766, 8.24], [-3.769, -6.195, 9.379], [-5.038, -3.567, 9.394], [-1.252, -2.76, 9.396], [-2.51, -3.556, 9.398], [-3.779, -2.692, 9.445], [-2.5, -7.062, 9.453], [-5.032, -7.068, 9.448], [-6.283, -6.206, 9.473], [-3.767, -1.069, 11.013], [-6.291, -4.441, 11.012], [-3.774, -4.11, 11.084], [-3.768, -6.804, 11.268], [-5.058, -2.965, 12.97], [-2.497, -2.965, 12.973], [-2.509, -5.39, 13.119], [-5.037, -5.39, 13.118], [-2.532, -0.625, 13.236], [-5.013, -0.628, 13.239], [-3.773, -4.187, 15.121], [-1.258, -1.861, 15.122], [-6.289, -6.561, 15.192], [-3.776, -6.577, 15.808], [-6.294, -4.2, 15.803], [-3.772, -1.83, 15.816], [-2.524, -5.382, 17.406], [-5.036, -3.014, 17.412], [-2.514, -0.639, 17.42], [-5.036, -0.638, 18.046], [-5.041, -5.385, 18.048], [-2.519, -3.011, 18.05], [-6.295, -6.57, 20.036], [-3.78, -4.196, 20.036], [-1.26, -1.823, 20.035], [-3.776, -6.569, 20.043], [-6.298, -4.196, 20.045], [-3.778, -1.822, 20.046], [-2.52, -5.386, 22.035], [-5.04, -3.011, 22.031], [-2.517, -0.636, 22.03], [-5.036, -0.64, 22.679], [-5.035, -5.385, 22.672], [-2.526, -3.006, 22.68], [-6.295, -6.572, 24.275], [-3.78, -4.197, 24.28], [-1.264, -1.821, 24.284], [-3.782, -1.808, 24.96], [-3.783, -6.603, 24.956], [-6.296, -4.182, 24.888]]}, "structure_relaxed_in_r2scan": {"lattice_angstrom": [[-5.035, 0.0, 0.0], [-2.518, -7.121, 0.0], [-1.258, 0.597, 40.13]], "species": ["Si", "Si", "Si", "Si", "Si", "Si", "Ti", "Ti", "Ti", "Ti", "C", "C", "C", "C", "C", "C", "C", "C", "C", "C", "C", "C", "C", "C", "C", "C", "C", "C", "C", "C", "C", "C", "C", "C", "C", "C", "C", "C", "C", "C", "C", "C", "C", "C", "C", "C", "C", "C", "C", "C", "C", "C", "C", "C", "C", "C", "C", "C", "C", "C", "C", "C", "C", "C", "C", "C", "C", "C", "C", "C", "C", "C", "C", "C", "C", "C", "C", "C", "C", "C", "C", "C", "C", "C", "C", "C", "C", "C", "C", "C", "C", "C", "C", "C", "C", "C", "C", "C", "C", "C", "C", "C", "C", "C", "C", "C", "C", "C", "C", "C", "C", "C", "C", "C", "C", "C", "C", "C", "C", "C", "C", "C", "C", "C", "C", "C", "C", "C", "C", "C", "C", "C", "C", "C", "C", "C", "C", "C", "Ti", "Ti", "Ti", "Ti", "Si", "Si", "Si", "Si", "Si", "Si", "Ti", "Ti", "Ti", "Si", "Si", "Si", "Si", "Si", "Si", "Ti", "Ti", "Ti", "Si", "Si", "Si", "Si", "Si", "Si", "Ti", "Ti", "Ti", "Si", "Si", "Si", "Si", "Si", "Si", "Ti", "Ti", "Ti"], "cartesian_positions_angstrom": [[-6.261, -6.011, -13.244], [-3.818, -6.013, -13.245], [-3.782, -3.654, -13.1], [-6.288, -3.656, -13.106], [-1.253, -1.248, -13.017], [-3.787, -1.25, -13.022], [-2.519, -5.155, -11.247], [-2.52, -2.394, -11.023], [-5.039, -2.533, -11.044], [-5.04, -6.481, -10.971], [-5.038, -4.412, -9.47], [-6.28, -5.285, -9.455], [-3.795, -5.285, -9.457], [-2.52, -0.926, -9.437], [-3.782, -1.778, -9.367], [-1.258, -1.776, -9.367], [-5.038, -0.959, -9.428], [-2.52, -4.41, -9.404], [-2.516, -7.096, -8.24], [-6.295, -6.223, -8.218], [-3.774, -6.224, -8.22], [-5.035, -7.103, -8.199], [-5.038, -3.551, -8.173], [-3.778, -2.683, -8.154], [-2.518, -3.55, -8.162], [-1.259, -2.68, -8.151], [-6.294, -5.346, -6.927], [-5.037, -0.883, -6.937], [-3.775, -5.348, -6.928], [-5.033, -4.46, -6.928], [-2.52, -0.886, -6.925], [-2.517, -4.46, -6.92], [-1.259, -1.772, -6.912], [-3.781, -1.774, -6.915], [-7.554, -7.118, -5.671], [-6.295, -6.232, -5.666], [-3.776, -6.232, -5.665], [-2.518, 0.003, -5.665], [-5.031, -3.555, -5.668], [-1.258, -2.67, -5.661], [-2.515, -3.566, -5.66], [-3.77, -2.668, -5.66], [-5.034, -0.891, -4.407], [-6.291, -5.339, -4.406], [-3.781, -5.338, -4.405], [-5.036, -4.446, -4.41], [-1.255, -1.784, -4.405], [-2.518, -4.455, -4.402], [-3.777, -1.781, -4.403], [-2.515, -0.894, -4.406], [-5.036, -3.561, -3.147], [-6.294, -6.231, -3.147], [-2.518, -3.561, -3.147], [-3.777, -6.231, -3.147], [-2.518, 0.0, -3.147], [-3.777, -2.67, -3.147], [0.0, 0.0, -3.147], [-1.259, -2.67, -3.147], [-3.777, -1.78, -1.888], [-5.036, -4.451, -1.888], [-1.259, -1.78, -1.888], [-2.518, -4.451, -1.888], [-3.777, -5.341, -1.888], [-2.518, -0.89, -1.888], [-6.294, -5.341, -1.888], [-5.036, -0.89, -1.888], [-2.518, 0.0, -0.629], [-3.777, -2.67, -0.629], [0.0, 0.0, -0.629], [-1.259, -2.67, -0.629], [-2.518, -3.561, -0.629], [-3.777, -6.231, -0.629], [-5.036, -3.561, -0.629], [-6.294, -6.231, -0.629], [-3.777, -5.341, 0.629], [-2.518, -0.89, 0.629], [-6.294, -5.341, 0.629], [-5.036, -0.89, 0.629], [-1.259, -1.78, 0.629], [-2.518, -4.451, 0.629], [-3.777, -1.78, 0.629], [-5.036, -4.451, 0.629], [-2.518, -3.561, 1.888], [-3.777, -6.231, 1.888], [-5.036, -3.561, 1.888], [-6.294, -6.231, 1.888], [0.0, 0.0, 1.888], [-1.259, -2.67, 1.888], [-2.518, 0.0, 1.888], [-3.777, -2.67, 1.888], [-1.259, -1.78, 3.147], [-2.518, -4.451, 3.147], [-3.777, -1.78, 3.147], [-5.036, -4.451, 3.147], [-6.294, -5.341, 3.147], [-5.036, -0.89, 3.147], [-3.777, -5.341, 3.147], [-2.518, -0.89, 3.147], [-3.778, -6.234, 4.403], [-2.514, -3.564, 4.405], [-5.032, -3.566, 4.408], [-6.292, -6.231, 4.406], [-2.516, -7.118, 4.405], [-1.255, -2.675, 4.405], [-3.774, -2.673, 4.406], [-5.037, -7.122, 4.407], [-3.774, -5.345, 5.66], [-5.035, -4.455, 5.664], [-2.516, -4.451, 5.661], [-6.295, -5.343, 5.664], [-2.51, -0.894, 5.666], [-1.252, -1.781, 5.669], [-3.773, -1.775, 5.664], [-5.033, -0.889, 5.666], [-3.77, -6.243, 6.918], [-5.038, -3.554, 6.914], [-2.519, -3.556, 6.915], [-3.777, -2.665, 6.923], [-1.262, -2.666, 6.934], [-2.512, -0.009, 6.93], [-6.286, -6.238, 6.93], [-5.027, -0.005, 6.93], [-5.027, -4.466, 8.15], [-2.509, -4.466, 8.153], [-3.768, -5.336, 8.163], [-6.285, -5.335, 8.179], [-3.778, -1.766, 8.2], [-5.035, -0.884, 8.219], [-2.514, -0.888, 8.22], [-1.255, -1.761, 8.24], [-3.773, -6.194, 9.406], [-5.035, -3.563, 9.366], [-1.254, -2.743, 9.428], [-2.512, -3.56, 9.368], [-3.774, -2.71, 9.438], [-2.501, -7.071, 9.458], [-5.05, -7.068, 9.457], [-6.295, -6.197, 9.473], [-3.778, -1.144, 10.974], [-6.293, -4.312, 11.046], [-3.774, -4.174, 11.024], [-3.775, -6.936, 11.248], [-5.042, -3.027, 13.022], [-2.509, -3.026, 13.017], [-2.508, -5.434, 13.107], [-5.038, -5.433, 13.101], [-2.556, -0.67, 13.247], [-4.999, -0.668, 13.246], [-3.774, -4.226, 15.108], [-1.259, -1.887, 15.138], [-6.292, -6.606, 15.212], [-3.779, -6.614, 15.813], [-6.294, -4.237, 15.811], [-3.772, -1.867, 15.839], [-2.519, -5.421, 17.399], [-5.039, -3.056, 17.411], [-2.513, -0.677, 17.416], [-5.032, -0.678, 18.057], [-5.037, -5.422, 18.06], [-2.52, -3.054, 18.065], [-6.294, -6.613, 20.061], [-3.78, -4.237, 20.065], [-1.258, -1.864, 20.063], [-3.776, -6.611, 20.067], [-6.296, -4.239, 20.066], [-3.778, -1.864, 20.067], [-2.516, -5.425, 22.07], [-5.039, -3.049, 22.073], [-2.518, -0.68, 22.063], [-5.038, -0.681, 22.717], [-5.032, -5.424, 22.717], [-2.521, -3.048, 22.731], [-6.291, -6.614, 24.292], [-3.779, -4.24, 24.318], [-1.259, -1.862, 24.317], [-3.776, -1.852, 25.022], [-3.779, -6.635, 24.995], [-6.292, -4.232, 24.919]]}}, {"contact_face": "(010)", "contact_strains_percent": [5.9, 1.0], "area_angstrom2": 53.8, "formula": "C156Si39Ti25", "electron_barrier_eV": 4.33, "hole_barrier_eV": 0.97, "interface_energy_J_per_m2": 3.26, "rough_electron_barriers_at_the_semiconductors_upper_and_lower_faces_from_the_field_in_its_middle_eV": [4.17, 4.48], "k_mesh": [4, 4, 1], "largest_force_eV_per_angstrom": 0.316, "relaxation_settled": true, "thickest_mixed_layer_angstrom": 0.0, "contact_atoms": 64, "contact_atoms_over_3.6_angstrom_from_the_semiconductors": 48, "structure_from_the_learned_potential": {"lattice_angstrom": [[0.0, 7.121, 0.0], [-7.553, 0.0, 0.0], [1.912, -0.059, 34.621]], "species": ["Ti", "Ti", "Ti", "Ti", "Si", "Si", "Si", "Si", "Si", "Si", "Si", "Ti", "Ti", "Ti", "Ti", "Ti", "C", "C", "C", "C", "C", "C", "C", "C", "C", "C", "C", "C", "C", "C", "C", "C", "C", "C", "C", "C", "C", "C", "C", "C", "C", "C", "C", "C", "C", "C", "C", "C", "C", "C", "C", "C", "C", "C", "C", "C", "C", "C", "C", "C", "C", "C", "C", "C", "C", "C", "C", "C", "C", "C", "C", "C", "C", "C", "C", "C", "C", "C", "C", "C", "C", "C", "C", "C", "C", "C", "C", "C", "C", "C", "C", "C", "C", "C", "C", "C", "C", "C", "C", "C", "C", "C", "C", "C", "C", "C", "C", "C", "C", "C", "C", "C", "C", "C", "C", "C", "C", "C", "C", "C", "C", "C", "C", "C", "C", "C", "C", "C", "C", "C", "C", "C", "C", "C", "C", "C", "C", "C", "C", "C", "C", "C", "C", "C", "C", "C", "C", "C", "C", "C", "C", "C", "C", "C", "C", "C", "C", "C", "C", "C", "C", "C", "C", "C", "C", "C", "C", "C", "C", "C", "C", "C", "Si", "Si", "Ti", "Ti", "Ti", "Ti", "Si", "Si", "Si", "Si", "Si", "Si", "Ti", "Ti", "Ti", "Ti", "Si", "Si", "Si", "Si", "Si", "Si", "Si", "Si", "Ti", "Ti", "Ti", "Ti", "Si", "Si", "Si", "Si", "Si", "Si", "Si", "Si", "Ti", "Ti", "Ti", "Ti", "Si", "Si", "Si", "Si", "Si", "Si", "Si", "Si"], "cartesian_positions_angstrom": [[-5.051, 3.498, -11.447], [-5.051, 7.035, -11.427], [-1.273, 7.058, -11.355], [-1.275, 3.47, -11.263], [-3.036, 1.706, -10.646], [-7.068, 1.708, -10.645], [-3.049, 5.287, -10.609], [-7.049, 5.286, -10.608], [-5.053, 1.718, -9.558], [-5.047, 5.226, -9.487], [-1.271, 1.276, -8.85], [-1.273, 5.721, -8.746], [-6.479, 7.07, -8.549], [-3.619, 7.077, -8.55], [-3.552, 3.458, -8.527], [-6.545, 3.462, -8.522], [-3.778, 1.811, -6.948], [-3.78, 5.331, -6.947], [-1.267, 1.878, -6.953], [-6.307, 1.803, -6.951], [-6.317, 5.336, -6.945], [-5.046, 6.2, -6.936], [-5.046, 2.662, -6.925], [-0.028, 6.165, -6.898], [-2.522, 6.166, -6.906], [-2.533, 2.681, -6.867], [-7.549, 2.672, -6.856], [-1.276, 5.33, -6.82], [-1.271, 0.887, -5.704], [-3.786, 0.877, -5.701], [-5.048, 7.123, -5.681], [-6.306, 0.882, -5.698], [-2.52, 0.007, -5.687], [-7.572, 0.015, -5.68], [-3.788, 4.435, -5.679], [-5.05, 3.568, -5.667], [-6.3, 4.452, -5.672], [-2.522, 3.57, -5.636], [-7.556, 3.575, -5.636], [-1.264, 4.439, -5.632], [-1.265, 1.782, -4.418], [-2.531, 6.235, -4.408], [-7.565, 6.231, -4.41], [-3.776, 1.777, -4.413], [-3.79, 5.34, -4.416], [-2.523, 2.669, -4.395], [-5.043, 6.232, -4.408], [-6.299, 5.348, -4.406], [-6.298, 1.778, -4.41], [-5.038, 2.664, -4.414], [-7.556, 2.664, -4.396], [-1.273, 5.346, -4.393], [0.0, 0.0, -3.147], [-1.259, 4.451, -3.147], [0.0, 3.561, -3.147], [-1.259, 0.89, -3.147], [-5.036, 0.0, -3.147], [-6.294, 4.451, -3.147], [-5.036, 3.561, -3.147], [-6.294, 0.89, -3.147], [-2.518, 0.0, -3.147], [-3.777, 4.451, -3.147], [-2.518, 3.561, -3.147], [-3.777, 0.89, -3.147], [-6.294, 1.78, -1.888], [0.0, 6.231, -1.888], [-6.294, 5.341, -1.888], [0.0, 2.67, -1.888], [-3.777, 1.78, -1.888], [-5.036, 6.231, -1.888], [-3.777, 5.341, -1.888], [-5.036, 2.67, -1.888], [-1.259, 1.78, -1.888], [-2.518, 6.231, -1.888], [-1.259, 5.341, -1.888], [-2.518, 2.67, -1.888], [-5.036, 3.561, -0.629], [-6.294, 0.89, -0.629], [-5.036, 0.0, -0.629], [-6.294, 4.451, -0.629], [-2.518, 3.561, -0.629], [-3.777, 0.89, -0.629], [-2.518, 0.0, -0.629], [-3.777, 4.451, -0.629], [0.0, 3.561, -0.629], [-1.259, 0.89, -0.629], [0.0, 0.0, -0.629], [-1.259, 4.451, -0.629], [-3.777, 5.341, 0.629], [-5.036, 2.67, 0.629], [-3.777, 1.78, 0.629], [-5.036, 6.231, 0.629], [-1.259, 5.341, 0.629], [-2.518, 2.67, 0.629], [-1.259, 1.78, 0.629], [-2.518, 6.231, 0.629], [-6.294, 5.341, 0.629], [-7.553, 2.67, 0.629], [-6.294, 1.78, 0.629], [-7.553, 6.231, 0.629], [-2.518, 0.0, 1.888], [-3.777, 4.451, 1.888], [-2.518, 3.561, 1.888], [-3.777, 0.89, 1.888], [0.0, 0.0, 1.888], [-1.259, 4.451, 1.888], [0.0, 3.561, 1.888], [-1.259, 0.89, 1.888], [-5.036, 0.0, 1.888], [-6.294, 4.451, 1.888], [-5.036, 3.561, 1.888], [-6.294, 0.89, 1.888], [-1.259, 1.78, 3.147], [-2.518, 6.231, 3.147], [-1.259, 5.341, 3.147], [-2.518, 2.67, 3.147], [-6.294, 1.78, 3.147], [-7.553, 6.231, 3.147], [-6.294, 5.341, 3.147], [-7.553, 2.67, 3.147], [-3.777, 1.78, 3.147], [-5.036, 6.231, 3.147], [-3.777, 5.341, 3.147], [-5.036, 2.67, 3.147], [-2.522, 0.002, 4.4], [-1.253, 4.448, 4.402], [-1.254, 0.879, 4.397], [-7.54, -0.001, 4.404], [-7.546, 3.558, 4.405], [-5.03, 3.555, 4.413], [-2.517, 3.564, 4.4], [-3.776, 0.895, 4.412], [-6.288, 4.445, 4.406], [-5.032, 0.004, 4.41], [-6.287, 0.896, 4.412], [-3.778, 4.445, 4.403], [-1.253, 1.77, 5.65], [-7.551, 6.224, 5.655], [-2.518, 6.223, 5.647], [-7.55, 2.666, 5.659], [-2.508, 2.67, 5.652], [-1.258, 5.335, 5.663], [-6.292, 5.337, 5.673], [-5.032, 6.229, 5.673], [-5.03, 2.673, 5.683], [-3.767, 1.786, 5.676], [-6.287, 1.78, 5.684], [-3.773, 5.334, 5.667], [-1.254, 0.874, 6.901], [-1.254, 4.431, 6.906], [0.001, 3.554, 6.921], [0.006, 7.12, 6.909], [-2.513, 7.118, 6.904], [-2.516, 3.564, 6.907], [-6.296, 4.446, 6.955], [-5.031, 7.124, 6.947], [-3.775, 4.445, 6.95], [-6.292, 0.884, 6.96], [-3.772, 0.887, 6.953], [-5.037, 3.567, 6.954], [-0.021, 6.212, 8.15], [-1.261, 1.776, 8.155], [-0.02, 2.645, 8.159], [-2.49, 6.215, 8.15], [-2.494, 2.653, 8.148], [-1.258, 5.337, 8.156], [-5.035, 6.211, 8.205], [-5.033, 2.655, 8.21], [-6.303, 1.792, 8.24], [-3.757, 5.354, 8.231], [-6.31, 5.351, 8.238], [-3.762, 1.792, 8.237], [-1.255, 0.5, 9.605], [-1.254, 4.06, 9.606], [-6.425, 7.002, 9.845], [-3.64, 7.005, 9.841], [-3.64, 3.446, 9.842], [-6.424, 3.442, 9.847], [-5.033, 1.64, 10.904], [-5.034, 5.202, 10.906], [-7.126, 5.217, 11.8], [-2.938, 5.215, 11.794], [-2.939, 1.655, 11.794], [-7.124, 1.656, 11.801], [-1.257, 6.991, 12.542], [-1.257, 3.429, 12.542], [-5.022, 6.995, 12.733], [-5.022, 3.433, 12.733], [-6.926, 3.426, 14.578], [-3.13, 3.427, 14.584], [-6.926, 6.987, 14.578], [-3.13, 6.987, 14.584], [-1.249, 5.204, 14.594], [-5.025, 5.208, 14.675], [-1.249, 1.643, 14.594], [-5.025, 1.647, 14.676], [-6.941, 5.204, 16.58], [-3.113, 5.204, 16.587], [-6.941, 1.643, 16.579], [-3.113, 1.643, 16.587], [-1.254, 3.424, 17.196], [-5.026, 3.425, 17.18], [-1.252, 6.984, 17.199], [-5.029, 6.985, 17.182], [-6.914, 3.424, 18.686], [-3.142, 3.426, 18.707], [-6.915, 6.986, 18.698], [-3.142, 6.985, 18.7], [-1.235, 1.648, 19.308], [-5.043, 1.648, 19.3], [-1.232, 5.2, 19.31], [-5.046, 5.201, 19.302], [-6.917, 1.646, 21.286], [-3.14, 1.648, 21.227], [-6.917, 5.207, 21.292], [-3.139, 5.204, 21.223], [-1.234, 3.432, 21.317], [-5.043, 3.433, 21.314], [-1.252, 6.984, 21.299], [-5.025, 6.984, 21.296]]}, "structure_relaxed_in_r2scan": {"lattice_angstrom": [[0.0, 7.121, 0.0], [-7.553, 0.0, 0.0], [1.892, -0.053, 34.683]], "species": ["Ti", "Ti", "Ti", "Ti", "Si", "Si", "Si", "Si", "Si", "Si", "Si", "Ti", "Ti", "Ti", "Ti", "Ti", "C", "C", "C", "C", "C", "C", "C", "C", "C", "C", "C", "C", "C", "C", "C", "C", "C", "C", "C", "C", "C", "C", "C", "C", "C", "C", "C", "C", "C", "C", "C", "C", "C", "C", "C", "C", "C", "C", "C", "C", "C", "C", "C", "C", "C", "C", "C", "C", "C", "C", "C", "C", "C", "C", "C", "C", "C", "C", "C", "C", "C", "C", "C", "C", "C", "C", "C", "C", "C", "C", "C", "C", "C", "C", "C", "C", "C", "C", "C", "C", "C", "C", "C", "C", "C", "C", "C", "C", "C", "C", "C", "C", "C", "C", "C", "C", "C", "C", "C", "C", "C", "C", "C", "C", "C", "C", "C", "C", "C", "C", "C", "C", "C", "C", "C", "C", "C", "C", "C", "C", "C", "C", "C", "C", "C", "C", "C", "C", "C", "C", "C", "C", "C", "C", "C", "C", "C", "C", "C", "C", "C", "C", "C", "C", "C", "C", "C", "C", "C", "C", "C", "C", "C", "C", "C", "C", "Si", "Si", "Ti", "Ti", "Ti", "Ti", "Si", "Si", "Si", "Si", "Si", "Si", "Ti", "Ti", "Ti", "Ti", "Si", "Si", "Si", "Si", "Si", "Si", "Si", "Si", "Ti", "Ti", "Ti", "Ti", "Si", "Si", "Si", "Si", "Si", "Si", "Si", "Si", "Ti", "Ti", "Ti", "Ti", "Si", "Si", "Si", "Si", "Si", "Si", "Si", "Si"], "cartesian_positions_angstrom": [[-5.035, 3.406, -11.452], [-5.036, 6.952, -11.454], [-1.258, 6.978, -11.393], [-1.26, 3.379, -11.31], [-3.028, 1.63, -10.667], [-7.046, 1.631, -10.662], [-3.03, 5.184, -10.601], [-7.042, 5.183, -10.599], [-5.036, 1.604, -9.563], [-5.036, 5.133, -9.503], [-1.26, 1.226, -8.809], [-1.26, 5.582, -8.736], [-6.47, 6.964, -8.566], [-3.601, 6.963, -8.567], [-3.541, 3.336, -8.534], [-6.53, 3.335, -8.534], [-3.759, 1.798, -6.936], [-3.764, 5.351, -6.928], [-1.259, 1.865, -6.933], [-6.31, 1.799, -6.935], [-6.305, 5.352, -6.929], [-5.035, 6.197, -6.904], [-5.034, 2.63, -6.909], [-0.019, 6.173, -6.866], [-2.498, 6.174, -6.866], [-2.514, 2.668, -6.862], [-7.557, 2.669, -6.861], [-1.258, 5.328, -6.799], [-1.259, 0.894, -5.699], [-3.775, 0.878, -5.684], [-5.035, 7.127, -5.683], [-6.295, 0.877, -5.687], [-2.512, 0.017, -5.686], [-7.559, 0.017, -5.687], [-3.782, 4.432, -5.674], [-5.037, 3.557, -5.68], [-6.291, 4.434, -5.674], [-2.525, 3.561, -5.651], [-7.546, 3.561, -5.649], [-1.258, 4.419, -5.633], [-1.26, 1.781, -4.411], [-2.516, 6.234, -4.408], [-7.56, 6.234, -4.409], [-3.776, 1.778, -4.415], [-3.78, 5.343, -4.416], [-2.521, 2.669, -4.401], [-5.036, 6.234, -4.409], [-6.294, 5.346, -4.417], [-6.298, 1.778, -4.416], [-5.037, 2.661, -4.406], [-7.554, 2.668, -4.4], [-1.26, 5.333, -4.394], [0.0, 0.0, -3.147], [-1.259, 4.451, -3.147], [0.0, 3.561, -3.147], [-1.259, 0.89, -3.147], [-5.036, 0.0, -3.147], [-6.294, 4.451, -3.147], [-5.036, 3.561, -3.147], [-6.294, 0.89, -3.147], [-2.518, 0.0, -3.147], [-3.777, 4.451, -3.147], [-2.518, 3.561, -3.147], [-3.777, 0.89, -3.147], [-6.294, 1.78, -1.888], [0.0, 6.231, -1.888], [-6.294, 5.341, -1.888], [0.0, 2.67, -1.888], [-3.777, 1.78, -1.888], [-5.036, 6.231, -1.888], [-3.777, 5.341, -1.888], [-5.036, 2.67, -1.888], [-1.259, 1.78, -1.888], [-2.518, 6.231, -1.888], [-1.259, 5.341, -1.888], [-2.518, 2.67, -1.888], [-5.036, 3.561, -0.629], [-6.294, 0.89, -0.629], [-5.036, 0.0, -0.629], [-6.294, 4.451, -0.629], [-2.518, 3.561, -0.629], [-3.777, 0.89, -0.629], [-2.518, 0.0, -0.629], [-3.777, 4.451, -0.629], [0.0, 3.561, -0.629], [-1.259, 0.89, -0.629], [0.0, 0.0, -0.629], [-1.259, 4.451, -0.629], [-3.777, 5.341, 0.629], [-5.036, 2.67, 0.629], [-3.777, 1.78, 0.629], [-5.036, 6.231, 0.629], [-1.259, 5.341, 0.629], [-2.518, 2.67, 0.629], [-1.259, 1.78, 0.629], [-2.518, 6.231, 0.629], [-6.294, 5.341, 0.629], [-7.553, 2.67, 0.629], [-6.294, 1.78, 0.629], [-7.553, 6.231, 0.629], [-2.518, 0.0, 1.888], [-3.777, 4.451, 1.888], [-2.518, 3.561, 1.888], [-3.777, 0.89, 1.888], [0.0, 0.0, 1.888], [-1.259, 4.451, 1.888], [0.0, 3.561, 1.888], [-1.259, 0.89, 1.888], [-5.036, 0.0, 1.888], [-6.294, 4.451, 1.888], [-5.036, 3.561, 1.888], [-6.294, 0.89, 1.888], [-1.259, 1.78, 3.147], [-2.518, 6.231, 3.147], [-1.259, 5.341, 3.147], [-2.518, 2.67, 3.147], [-6.294, 1.78, 3.147], [-7.553, 6.231, 3.147], [-6.294, 5.341, 3.147], [-7.553, 2.67, 3.147], [-3.777, 1.78, 3.147], [-5.036, 6.231, 3.147], [-3.777, 5.341, 3.147], [-5.036, 2.67, 3.147], [-2.517, 0.004, 4.4], [-1.259, 4.453, 4.397], [-1.257, 0.892, 4.396], [-7.551, -0.001, 4.404], [-7.549, 3.566, 4.4], [-5.032, 3.553, 4.416], [-2.521, 3.565, 4.399], [-3.78, 0.89, 4.412], [-6.284, 4.448, 4.409], [-5.037, 0.0, 4.408], [-6.291, 0.89, 4.41], [-3.783, 4.452, 4.415], [-1.261, 1.783, 5.646], [-7.549, 6.231, 5.661], [-2.519, 6.237, 5.658], [-7.556, 2.676, 5.658], [-2.518, 2.677, 5.653], [-1.259, 5.348, 5.641], [-6.292, 5.343, 5.68], [-5.039, 6.242, 5.674], [-5.034, 2.675, 5.683], [-3.773, 1.79, 5.68], [-6.298, 1.788, 5.68], [-3.78, 5.353, 5.684], [-1.259, 0.888, 6.885], [-1.259, 4.452, 6.882], [-0.01, 3.566, 6.913], [-0.008, 7.131, 6.911], [-2.514, 7.131, 6.909], [-2.51, 3.569, 6.91], [-6.306, 4.448, 6.963], [-5.036, 7.138, 6.954], [-3.768, 4.452, 6.962], [-6.302, 0.892, 6.962], [-3.772, 0.891, 6.962], [-5.035, 3.58, 6.958], [-0.039, 6.214, 8.135], [-1.26, 1.763, 8.14], [-0.039, 2.652, 8.139], [-2.48, 6.214, 8.134], [-2.48, 2.654, 8.134], [-1.259, 5.323, 8.138], [-5.035, 6.221, 8.184], [-5.035, 2.66, 8.185], [-6.312, 1.826, 8.218], [-3.76, 5.385, 8.22], [-6.313, 5.386, 8.216], [-3.759, 1.824, 8.218], [-1.259, 0.417, 9.545], [-1.26, 3.976, 9.544], [-6.417, 6.836, 9.88], [-3.654, 6.837, 9.88], [-3.654, 3.274, 9.881], [-6.416, 3.277, 9.881], [-5.036, 1.486, 10.931], [-5.034, 5.047, 10.929], [-7.128, 5.086, 11.84], [-2.94, 5.086, 11.835], [-2.938, 1.524, 11.834], [-7.13, 1.525, 11.837], [-1.259, 6.86, 12.648], [-1.258, 3.302, 12.646], [-5.034, 6.867, 12.774], [-5.034, 3.308, 12.772], [-6.932, 3.327, 14.64], [-3.136, 3.326, 14.642], [-6.932, 6.883, 14.642], [-3.136, 6.886, 14.641], [-1.258, 5.099, 14.661], [-5.033, 5.1, 14.716], [-1.258, 1.538, 14.661], [-5.033, 1.54, 14.716], [-6.934, 5.114, 16.642], [-3.132, 5.114, 16.648], [-6.933, 1.552, 16.644], [-3.132, 1.554, 16.645], [-1.255, 3.336, 17.233], [-5.036, 3.336, 17.236], [-1.253, 6.898, 17.234], [-5.037, 6.897, 17.237], [-6.923, 3.344, 18.77], [-3.142, 3.342, 18.772], [-6.923, 6.902, 18.78], [-3.142, 6.906, 18.767], [-1.244, 1.567, 19.351], [-5.046, 1.568, 19.346], [-1.248, 5.12, 19.351], [-5.042, 5.12, 19.347], [-6.92, 1.577, 21.336], [-3.144, 1.57, 21.291], [-6.92, 5.132, 21.335], [-3.145, 5.13, 21.273], [-1.247, 3.349, 21.366], [-5.044, 3.351, 21.367], [-1.255, 6.902, 21.345], [-5.034, 6.905, 21.346]]}}, {"contact_face": "(010)", "contact_strains_percent": [6.6, 0.4], "area_angstrom2": 53.8, "formula": "C180Si39Ti24", "electron_barrier_eV": 4.08, "hole_barrier_eV": 1.22, "interface_energy_J_per_m2": 3.45, "rough_electron_barriers_at_the_semiconductors_upper_and_lower_faces_from_the_field_in_its_middle_eV": [3.98, 4.18], "k_mesh": [6, 4, 1], "largest_force_eV_per_angstrom": 0.339, "relaxation_settled": true, "thickest_mixed_layer_angstrom": 0.0, "contact_atoms": 63, "contact_atoms_over_3.6_angstrom_from_the_semiconductors": 45, "structure_from_the_learned_potential": {"lattice_angstrom": [[5.035, 0.0, 0.0], [0.0, 10.682, 0.0], [0.013, 3.301, 36.775]], "species": ["Ti", "Ti", "Ti", "Ti", "Si", "Si", "Si", "Si", "Si", "Si", "Ti", "Ti", "Ti", "Ti", "Si", "C", "C", "C", "C", "C", "C", "C", "C", "C", "C", "C", "C", "C", "C", "C", "C", "C", "C", "C", "C", "C", "C", "C", "C", "C", "C", "C", "C", "C", "C", "C", "C", "C", "C", "C", "C", "C", "C", "C", "C", "C", "C", "C", "C", "C", "C", "C", "C", "C", "C", "C", "C", "C", "C", "C", "C", "C", "C", "C", "C", "C", "C", "C", "C", "C", "C", "C", "C", "C", "C", "C", "C", "C", "C", "C", "C", "C", "C", "C", "C", "C", "C", "C", "C", "C", "C", "C", "C", "C", "C", "C", "C", "C", "C", "C", "C", "C", "C", "C", "C", "C", "C", "C", "C", "C", "C", "C", "C", "C", "C", "C", "C", "C", "C", "C", "C", "C", "C", "C", "C", "C", "C", "C", "C", "C", "C", "C", "C", "C", "C", "C", "C", "C", "C", "C", "C", "C", "C", "C", "C", "C", "C", "C", "C", "C", "C", "C", "C", "C", "C", "C", "C", "C", "C", "C", "C", "C", "C", "C", "C", "C", "C", "C", "C", "C", "C", "C", "C", "C", "C", "C", "C", "C", "C", "C", "C", "C", "C", "C", "C", "Si", "Ti", "Ti", "Si", "Ti", "Si", "Ti", "Si", "Si", "Si", "Si", "Si", "Ti", "Ti", "Ti", "Ti", "Si", "Si", "Si", "Si", "Si", "Si", "Si", "Si", "Ti", "Ti", "Ti", "Ti", "Si", "Si", "Si", "Si", "Si", "Si", "Si", "Si", "Ti", "Ti", "Ti", "Ti", "Si", "Si", "Si", "Si", "Si", "Si", "Si", "Si"], "cartesian_positions_angstrom": [[3.808, 0.936, -13.68], [1.207, 3.699, -13.629], [1.195, 9.087, -13.557], [3.805, 6.302, -13.481], [1.29, 1.062, -13.191], [3.705, 3.553, -13.042], [3.662, 9.066, -12.834], [1.307, 6.316, -12.719], [0.031, 10.445, -11.445], [5.002, 4.891, -11.247], [0.017, 2.271, -11.25], [-0.006, 7.862, -11.042], [2.498, 4.459, -11.008], [2.55, 0.873, -10.992], [2.521, 7.568, -10.943], [5.03, 9.661, -9.543], [2.515, 9.783, -9.488], [2.513, 6.21, -9.473], [2.522, 2.705, -9.469], [3.743, 8.869, -9.441], [5.031, 6.27, -9.431], [1.287, 8.871, -9.445], [3.786, 1.846, -9.44], [1.265, 1.844, -9.438], [1.233, 5.38, -9.422], [3.791, 5.381, -9.418], [0.006, 2.666, -9.327], [0.001, 10.673, -8.264], [3.781, 0.879, -8.22], [1.258, 0.88, -8.227], [2.519, 10.679, -8.22], [2.514, 3.585, -8.193], [1.254, 4.463, -8.182], [3.774, 4.456, -8.185], [2.519, 7.109, -8.174], [3.763, 7.998, -8.18], [1.269, 7.997, -8.178], [-0.008, 7.136, -8.162], [0.001, 3.586, -8.166], [-0.001, 9.792, -6.959], [3.788, 1.778, -6.94], [2.521, 2.662, -6.941], [1.254, 1.776, -6.942], [1.258, 8.902, -6.926], [2.512, 9.799, -6.935], [3.768, 8.902, -6.934], [1.254, 5.341, -6.916], [2.517, 6.22, -6.919], [5.032, 6.235, -6.91], [0.002, 2.678, -6.92], [3.778, 5.338, -6.919], [-0.004, 0.003, -5.686], [3.772, 0.894, -5.676], [2.523, 3.55, -5.666], [1.262, 4.444, -5.664], [2.519, 7.122, -5.668], [3.777, 4.446, -5.667], [2.515, 10.682, -5.673], [1.257, 0.89, -5.681], [3.777, 8.015, -5.665], [1.263, 8.018, -5.661], [5.038, 7.126, -5.659], [5.034, 3.554, -5.661], [-0.004, 9.798, -4.415], [3.781, 1.782, -4.409], [1.258, 8.91, -4.405], [1.259, 5.336, -4.406], [2.515, 2.661, -4.406], [2.516, 6.231, -4.407], [1.255, 1.772, -4.411], [0.004, 2.672, -4.406], [2.525, 9.795, -4.41], [3.775, 5.339, -4.411], [3.78, 8.899, -4.408], [0.001, 6.23, -4.404], [0.0, 7.121, -3.147], [3.777, 4.451, -3.147], [0.0, 0.0, -3.147], [3.777, 8.011, -3.147], [0.0, 3.561, -3.147], [3.777, 0.89, -3.147], [2.518, 7.121, -3.147], [1.259, 4.451, -3.147], [2.518, 0.0, -3.147], [1.259, 8.011, -3.147], [2.518, 3.561, -3.147], [1.259, 0.89, -3.147], [1.259, 8.902, -1.888], [0.0, 6.231, -1.888], [1.259, 1.78, -1.888], [0.0, 9.792, -1.888], [1.259, 5.341, -1.888], [0.0, 2.67, -1.888], [3.777, 8.902, -1.888], [2.518, 6.231, -1.888], [3.777, 1.78, -1.888], [2.518, 9.792, -1.888], [3.777, 5.341, -1.888], [2.518, 2.67, -1.888], [2.518, 0.0, -0.629], [1.259, 8.011, -0.629], [2.518, 3.561, -0.629], [1.259, 0.89, -0.629], [2.518, 7.121, -0.629], [1.259, 4.451, -0.629], [0.0, 0.0, -0.629], [3.777, 8.011, -0.629], [0.0, 3.561, -0.629], [3.777, 0.89, -0.629], [0.0, 7.121, -0.629], [3.777, 4.451, -0.629], [3.777, 1.78, 0.629], [2.518, 9.792, 0.629], [3.777, 5.341, 0.629], [2.518, 2.67, 0.629], [3.777, 8.902, 0.629], [2.518, 6.231, 0.629], [1.259, 1.78, 0.629], [0.0, 9.792, 0.629], [1.259, 5.341, 0.629], [0.0, 2.67, 0.629], [1.259, 8.902, 0.629], [0.0, 6.231, 0.629], [0.0, 3.561, 1.888], [3.777, 0.89, 1.888], [0.0, 7.121, 1.888], [3.777, 4.451, 1.888], [0.0, 0.0, 1.888], [3.777, 8.011, 1.888], [2.518, 3.561, 1.888], [1.259, 0.89, 1.888], [2.518, 7.121, 1.888], [1.259, 4.451, 1.888], [2.518, 0.0, 1.888], [1.259, 8.011, 1.888], [1.259, 5.341, 3.147], [0.0, 2.67, 3.147], [1.259, 8.902, 3.147], [0.0, 6.231, 3.147], [1.259, 1.78, 3.147], [0.0, 9.792, 3.147], [3.777, 5.341, 3.147], [2.518, 2.67, 3.147], [3.777, 8.902, 3.147], [2.518, 6.231, 3.147], [3.777, 1.78, 3.147], [2.518, 9.792, 3.147], [-0.002, 7.123, 4.399], [2.516, 7.122, 4.402], [3.774, 8.012, 4.397], [1.258, 8.01, 4.397], [3.774, 4.449, 4.404], [5.032, 3.563, 4.407], [1.264, 0.885, 4.405], [5.034, 0.008, 4.404], [2.515, 3.563, 4.412], [3.776, 0.893, 4.418], [2.524, 10.683, 4.407], [1.256, 4.448, 4.414], [5.026, 6.23, 5.654], [3.77, 5.339, 5.654], [2.512, 6.226, 5.655], [3.779, 8.902, 5.65], [1.257, 8.901, 5.652], [-0.002, 9.796, 5.66], [1.26, 1.779, 5.658], [5.044, 2.683, 5.679], [2.52, 9.789, 5.662], [1.251, 5.346, 5.678], [2.514, 2.68, 5.68], [3.78, 1.794, 5.685], [1.257, 7.98, 6.884], [3.774, 7.993, 6.893], [5.029, 7.121, 6.902], [2.521, 7.116, 6.902], [3.775, 4.473, 6.934], [1.256, 0.88, 6.926], [2.51, 3.604, 6.95], [5.036, 3.601, 6.949], [5.033, 10.682, 6.949], [2.51, -0.006, 6.951], [1.254, 4.482, 6.979], [3.77, 0.863, 6.974], [1.253, 1.81, 8.095], [3.778, 8.885, 8.112], [3.772, 1.868, 8.107], [0.005, 9.711, 8.143], [1.258, 8.824, 8.14], [2.512, 9.708, 8.145], [5.004, 6.261, 8.17], [2.549, 6.26, 8.174], [2.52, 2.645, 8.174], [5.027, 2.646, 8.179], [3.777, 5.337, 8.203], [1.26, 5.456, 8.29], [3.774, 7.196, 9.72], [3.78, 3.751, 9.83], [1.271, 7.268, 9.854], [1.248, 9.852, 9.938], [3.768, 9.721, 10.025], [1.225, 4.555, 10.062], [1.313, 2.0, 10.082], [3.828, 1.491, 10.743], [2.659, 5.711, 11.541], [5.023, 8.343, 11.822], [2.392, 0.2, 12.05], [5.047, 3.024, 12.118], [0.049, 5.671, 12.464], [2.512, 8.29, 12.548], [2.529, 2.919, 12.64], [4.978, 0.295, 12.681], [3.79, 4.319, 14.506], [1.246, 1.621, 14.586], [3.735, 9.616, 14.556], [1.27, 6.961, 14.488], [1.266, 4.327, 14.53], [3.76, 1.618, 14.638], [1.23, 9.622, 14.571], [3.786, 6.965, 14.505], [5.033, 2.999, 16.525], [2.494, 0.249, 16.551], [5.023, 8.27, 16.515], [2.518, 5.649, 16.507], [5.029, 5.639, 17.102], [2.512, 2.955, 17.106], [5.016, 0.278, 17.12], [2.505, 8.293, 17.11], [3.766, 4.296, 18.654], [1.24, 1.62, 18.667], [3.771, 9.621, 18.677], [1.246, 6.972, 18.668], [3.764, 6.988, 19.242], [1.249, 4.293, 19.222], [3.754, 1.576, 19.245], [1.255, 9.648, 19.272], [2.513, 5.626, 21.198], [5.025, 2.937, 21.161], [2.508, 0.282, 21.28], [5.015, 8.31, 21.23], [5.036, 5.634, 21.184], [2.5, 2.944, 21.206], [5.023, 0.287, 21.276], [2.512, 8.322, 21.266]]}, "structure_relaxed_in_r2scan": {"lattice_angstrom": [[5.035, 0.0, 0.0], [0.0, 10.682, 0.0], [0.044, 3.452, 36.773]], "species": ["Ti", "Ti", "Ti", "Ti", "Si", "Si", "Si", "Si", "Si", "Si", "Ti", "Ti", "Ti", "Ti", "Si", "C", "C", "C", "C", "C", "C", "C", "C", "C", "C", "C", "C", "C", "C", "C", "C", "C", "C", "C", "C", "C", "C", "C", "C", "C", "C", "C", "C", "C", "C", "C", "C", "C", "C", "C", "C", "C", "C", "C", "C", "C", "C", "C", "C", "C", "C", "C", "C", "C", "C", "C", "C", "C", "C", "C", "C", "C", "C", "C", "C", "C", "C", "C", "C", "C", "C", "C", "C", "C", "C", "C", "C", "C", "C", "C", "C", "C", "C", "C", "C", "C", "C", "C", "C", "C", "C", "C", "C", "C", "C", "C", "C", "C", "C", "C", "C", "C", "C", "C", "C", "C", "C", "C", "C", "C", "C", "C", "C", "C", "C", "C", "C", "C", "C", "C", "C", "C", "C", "C", "C", "C", "C", "C", "C", "C", "C", "C", "C", "C", "C", "C", "C", "C", "C", "C", "C", "C", "C", "C", "C", "C", "C", "C", "C", "C", "C", "C", "C", "C", "C", "C", "C", "C", "C", "C", "C", "C", "C", "C", "C", "C", "C", "C", "C", "C", "C", "C", "C", "C", "C", "C", "C", "C", "C", "C", "C", "C", "C", "C", "C", "Si", "Ti", "Ti", "Si", "Ti", "Si", "Ti", "Si", "Si", "Si", "Si", "Si", "Ti", "Ti", "Ti", "Ti", "Si", "Si", "Si", "Si", "Si", "Si", "Si", "Si", "Ti", "Ti", "Ti", "Ti", "Si", "Si", "Si", "Si", "Si", "Si", "Si", "Si", "Ti", "Ti", "Ti", "Ti", "Si", "Si", "Si", "Si", "Si", "Si", "Si", "Si"], "cartesian_positions_angstrom": [[3.804, 0.895, -13.679], [1.19, 3.685, -13.602], [1.122, 8.992, -13.608], [3.744, 6.288, -13.509], [1.308, 0.973, -13.127], [3.693, 3.539, -12.906], [3.549, 8.997, -12.772], [1.228, 6.338, -12.723], [0.012, 10.391, -11.504], [5.011, 4.831, -11.19], [0.092, 2.203, -11.269], [-0.036, 7.883, -11.015], [2.497, 4.654, -11.022], [2.568, 0.816, -10.93], [2.488, 7.521, -10.96], [5.041, 9.629, -9.54], [2.524, 9.76, -9.479], [2.516, 6.198, -9.449], [2.508, 2.729, -9.468], [3.749, 8.85, -9.405], [5.029, 6.274, -9.403], [1.297, 8.858, -9.417], [3.778, 1.865, -9.446], [1.263, 1.841, -9.423], [1.224, 5.379, -9.387], [3.8, 5.376, -9.391], [0.003, 2.676, -9.344], [0.002, 10.675, -8.26], [3.775, 0.871, -8.248], [1.262, 0.872, -8.234], [2.518, 10.667, -8.212], [2.512, 3.587, -8.19], [1.253, 4.461, -8.172], [3.774, 4.457, -8.176], [2.516, 7.108, -8.157], [3.769, 7.988, -8.163], [1.266, 7.991, -8.165], [-0.002, 7.13, -8.147], [-0.002, 3.59, -8.168], [-0.004, 9.785, -6.958], [3.781, 1.776, -6.95], [2.517, 2.66, -6.946], [1.252, 1.776, -6.938], [1.264, 8.907, -6.923], [2.522, 9.794, -6.926], [3.771, 8.895, -6.921], [1.254, 5.347, -6.909], [2.519, 6.22, -6.909], [5.034, 6.238, -6.897], [-0.003, 2.668, -6.923], [3.78, 5.342, -6.91], [0.0, 0.007, -5.685], [3.777, 0.891, -5.685], [2.517, 3.555, -5.672], [1.257, 4.448, -5.664], [2.513, 7.126, -5.659], [3.779, 4.444, -5.664], [2.518, 10.685, -5.669], [1.26, 0.89, -5.675], [3.774, 8.016, -5.653], [1.257, 8.019, -5.66], [5.034, 7.128, -5.65], [5.037, 3.554, -5.659], [-0.002, 9.797, -4.415], [3.777, 1.778, -4.413], [1.254, 8.905, -4.405], [1.262, 5.338, -4.404], [2.521, 2.67, -4.412], [2.52, 6.23, -4.403], [1.261, 1.782, -4.408], [-0.001, 2.667, -4.406], [2.515, 9.794, -4.405], [3.78, 5.337, -4.406], [3.776, 8.906, -4.403], [0.003, 6.231, -4.401], [0.0, 7.121, -3.147], [3.777, 4.451, -3.147], [0.0, 0.0, -3.147], [3.777, 8.011, -3.147], [0.0, 3.561, -3.147], [3.777, 0.89, -3.147], [2.518, 7.121, -3.147], [1.259, 4.451, -3.147], [2.518, 0.0, -3.147], [1.259, 8.011, -3.147], [2.518, 3.561, -3.147], [1.259, 0.89, -3.147], [1.259, 8.902, -1.888], [0.0, 6.231, -1.888], [1.259, 1.78, -1.888], [0.0, 9.792, -1.888], [1.259, 5.341, -1.888], [0.0, 2.67, -1.888], [3.777, 8.902, -1.888], [2.518, 6.231, -1.888], [3.777, 1.78, -1.888], [2.518, 9.792, -1.888], [3.777, 5.341, -1.888], [2.518, 2.67, -1.888], [2.518, 0.0, -0.629], [1.259, 8.011, -0.629], [2.518, 3.561, -0.629], [1.259, 0.89, -0.629], [2.518, 7.121, -0.629], [1.259, 4.451, -0.629], [0.0, 0.0, -0.629], [3.777, 8.011, -0.629], [0.0, 3.561, -0.629], [3.777, 0.89, -0.629], [0.0, 7.121, -0.629], [3.777, 4.451, -0.629], [3.777, 1.78, 0.629], [2.518, 9.792, 0.629], [3.777, 5.341, 0.629], [2.518, 2.67, 0.629], [3.777, 8.902, 0.629], [2.518, 6.231, 0.629], [1.259, 1.78, 0.629], [0.0, 9.792, 0.629], [1.259, 5.341, 0.629], [0.0, 2.67, 0.629], [1.259, 8.902, 0.629], [0.0, 6.231, 0.629], [0.0, 3.561, 1.888], [3.777, 0.89, 1.888], [0.0, 7.121, 1.888], [3.777, 4.451, 1.888], [0.0, 0.0, 1.888], [3.777, 8.011, 1.888], [2.518, 3.561, 1.888], [1.259, 0.89, 1.888], [2.518, 7.121, 1.888], [1.259, 4.451, 1.888], [2.518, 0.0, 1.888], [1.259, 8.011, 1.888], [1.259, 5.341, 3.147], [0.0, 2.67, 3.147], [1.259, 8.902, 3.147], [0.0, 6.231, 3.147], [1.259, 1.78, 3.147], [0.0, 9.792, 3.147], [3.777, 5.341, 3.147], [2.518, 2.67, 3.147], [3.777, 8.902, 3.147], [2.518, 6.231, 3.147], [3.777, 1.78, 3.147], [2.518, 9.792, 3.147], [0.001, 7.124, 4.395], [2.519, 7.123, 4.396], [3.778, 8.013, 4.398], [1.26, 8.013, 4.396], [3.778, 4.45, 4.406], [5.037, 3.561, 4.414], [1.26, 0.901, 4.408], [5.037, 0.014, 4.406], [2.518, 3.562, 4.416], [3.776, 0.9, 4.413], [2.516, 10.693, 4.405], [1.259, 4.447, 4.421], [5.033, 6.226, 5.648], [3.775, 5.336, 5.656], [2.516, 6.223, 5.646], [3.776, 8.908, 5.651], [1.258, 8.906, 5.648], [-0.002, 9.792, 5.654], [1.257, 1.782, 5.674], [5.038, 2.677, 5.687], [2.519, 9.793, 5.654], [1.256, 5.343, 5.687], [2.508, 2.68, 5.691], [3.773, 1.792, 5.684], [1.258, 7.992, 6.881], [3.776, 7.993, 6.873], [5.033, 7.132, 6.885], [2.517, 7.128, 6.882], [3.772, 4.469, 6.936], [1.266, 0.86, 6.935], [2.514, 3.595, 6.981], [5.024, 3.588, 6.978], [5.045, 10.664, 6.947], [2.522, -0.02, 6.947], [1.246, 4.461, 7.001], [3.783, 0.843, 6.946], [1.261, 1.809, 8.089], [3.782, 8.88, 8.14], [3.779, 1.793, 8.095], [0.012, 9.699, 8.138], [1.264, 8.836, 8.151], [2.516, 9.699, 8.132], [5.001, 6.284, 8.14], [2.544, 6.282, 8.134], [2.536, 2.62, 8.193], [5.021, 2.617, 8.19], [3.774, 5.368, 8.173], [1.257, 5.497, 8.268], [3.774, 7.367, 9.595], [3.748, 4.044, 9.893], [1.289, 7.159, 9.835], [1.223, 9.888, 10.154], [3.724, 9.965, 9.985], [1.204, 4.585, 10.233], [1.293, 2.085, 10.057], [3.797, 1.702, 10.667], [2.644, 5.853, 11.663], [4.972, 8.391, 11.716], [2.409, 0.37, 12.036], [5.05, 3.127, 12.105], [0.036, 5.755, 12.522], [2.475, 8.427, 12.533], [2.504, 3.067, 12.66], [4.977, 0.38, 12.625], [3.764, 4.434, 14.534], [1.235, 1.724, 14.574], [3.745, 9.724, 14.539], [1.245, 7.078, 14.492], [1.255, 4.432, 14.554], [3.753, 1.722, 14.588], [1.235, 9.71, 14.544], [3.764, 7.084, 14.502], [5.016, 3.072, 16.528], [2.498, 0.374, 16.535], [5.017, 8.398, 16.516], [2.506, 5.756, 16.522], [5.02, 5.741, 17.091], [2.497, 3.068, 17.094], [5.017, 0.384, 17.1], [2.501, 8.402, 17.09], [3.763, 4.4, 18.658], [1.24, 1.723, 18.663], [3.757, 9.734, 18.666], [1.243, 7.075, 18.658], [3.764, 7.083, 19.23], [1.247, 4.404, 19.215], [3.752, 1.706, 19.214], [1.24, 9.735, 19.235], [2.508, 5.746, 21.235], [5.008, 3.032, 21.17], [2.493, 0.383, 21.252], [5.013, 8.429, 21.246], [5.039, 5.739, 21.188], [2.496, 3.034, 21.21], [5.003, 0.376, 21.239], [2.501, 8.422, 21.257]]}}], "notes_on_the_results": {"notes": ["the search could add or remove atoms at the chemical potentials given, as if from a reservoir, and the interface energy includes what that gained; had the two crystals been their only source, with pure elements left over, the same cells would give 4.07 J/m², or less if those elements reacted in turn"]}, "run_times": ["structure search with the learned potential PET-MAD, 3 runs (178 to 243 atoms): 942 to 1,318 s each on 16 vCPUs (AMD EPYC, Intel Xeon).", "r²SCAN relaxation in our DFT code, 3 runs (178 to 243 atoms): 349 to 598 s each on 16 vCPUs (AMD EPYC).", "r²SCAN single point in our DFT code (178 atoms): 443 s on 16 vCPUs (AMD EPYC).", "r²SCAN single point in our DFT code, 2 runs (220 to 243 atoms): 186 to 256 s each on 16 vCPUs (AMD EPYC, Intel Xeon)."]}